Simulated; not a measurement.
{"defect": "a regular O atom, as a place where a carrier may trap itself", "place": "1.0 Å into the amorphous SiO₂ from interface 1, the Si face, (0001), of 4H-SiC under SiO₂", "stack": "SiO₂ on the polar faces of 4H-SiC (model 3)", "series": ["regular sites of one stack as traps, in a stack of SiO₂ on the polar faces of 4H-SiC (model 3)"], "model": "The clean cell has 280 atoms and is 11.1 × 11.1 Å in the plane. It repeats 15 Å of 4H-SiC and 12 Å of amorphous SiO₂, with no vacuum. In the plane the 4H-SiC has r²SCAN's lattice constant (a = 3.078 Å). The film is one small, fully bonded network of about 2.2 g/cm³, which stands in for the glass. Interface 1 has 11 Si–O bonds to the film, with one C adatom on a hollow between three Si (the H3 site). Interface 2 has six C–Si and three C–O bonds to the film. The cell is one of 48 networks that were annealed by switching bonds under a model of springs, with eight H atoms on chosen sorts of site. The learned potential PET-MAD relaxed the lowest, and r²SCAN chose among eight for a low energy, a clean gap, a small field in the channel and a usual density. The cell was aged until 47 anneals and pushes with PET-MAD proposed nothing that r²SCAN put 0.01 eV lower. r²SCAN then relaxed its atoms and its period. A real interface has many local structures, and this is only one.", "method": "Plane-wave PAW DFT in our DFT code, with waves that fade out about a cutoff of 510 eV and end at 561, the one k-point (¼, ¼, ¼) and 0.01 eV of Gaussian smearing. The meta-GGA r²SCAN and the screened hybrid HSE06 each relaxed all the atoms, at a fixed lattice. The learned potential PET-MAD, which knows no charge, relaxed 40 starts near this site and proposed 6 forms. Rough neutral single points, and then the relaxed states' orbitals, suggested which charges could be stable with the Fermi level between about -1.6 and 4.7 eV on HSE06's scale below. No charge past ±4 was tried, nor past ±2 in a cell that differs from the clean one only by an O atom or an added H. r²SCAN relaxed the likeliest forms, and some that were built by rule, with the charge +1 or 0. In each charge that it held, it also relaxed any new form among the lowest two that another learned potential found from those forms and 32 or more distortions. That search had two rounds, whose starts and forms are counted together, repeats included. The second had more and other distortions, and handed up to twice as many forms to r²SCAN. HSE06 relaxed the lowest of them and further starts, with the charge +1 or 0. Each charge's lowest state was then solved again, in every functional, with a free spin and a search for lower electronic states. A charge counts only if it stays at the defect. Its periodic images are removed by this study's own solution of Komsa and Pasquarello's model, with a Gaussian charge and a fitted dipole between layers of calculated permittivity, lined up at the far atoms. As a check, HSE06 relaxed each state again in a cell of twice the area, without that search. A layer's band edges are calculated apart, in the same functional on a k-mesh, and lined up by the potential at its inner atoms. They are the bulk material's, and lack a thin layer's confinement, though a monolayer's are those of the lone sheet. A crystal's have r²SCAN's shift from spin–orbit coupling, which nothing else has, and a glass's lie in the tails of its bands. No energy has vibrations or temperature.", "known_errors": "Against 10 measured levels of dangling bonds at Si and SiC under SiO₂, HSE06 was 0.58 eV off on average (28% of the gap). That failed our check, as it did no better between like cases than predicting no change. On Si its +1/0 levels were on average 0.31 eV too low (28%), and its 0/−1 levels 0.13 eV too high (12%). On SiC those of a C adatom over a second-layer C, which may not be the measured centre, were 2.01 eV too high (62%). On the hollow site, which was tried afterwards, its +1/0 level was 0.43 eV too low (13%), and its 0/−1 level 0.92 eV too high (28%). Against 46 measured levels of main-group defects in bulk crystals, placed in the middle of such stacks' channels, HSE06 gave a value for 43, and was 0.13 eV off on average (7% of the gap). That missed our marks, but beat predicting no change between like cases. Against 24 measured levels of transition metals placed likewise, HSE06 was 0.18 eV off on average (13% of the gap). That passed our check. Against 9 measured levels in insulators, which are less surely assigned, HSE06 gave a value for 7, and was 0.54 eV off on average (8% of the insulator's calculated gap), mostly too low. That missed our marks, but beat predicting no change between like cases. Against 36 measured valence offsets at insulators, HSE06 was 0.73 eV off on average (36% of their size), mostly too low. That missed our marks, but beat predicting no change between like cases. HSE06's isotropic hyperfine couplings were a median of 22% from 9 measured ones. That missed our marks, but beat predicting no change between like cases. This stack's HSE06 barrier for holes from 4H-SiC into amorphous SiO₂, at its (0001) face, is 0.30 eV (11%) under the median of 4 laboratories' measurements, which span 1.1 eV. This stack's HSE06 barrier for electrons from the valence edge of 4H-SiC into amorphous SiO₂, at its (0001) face, is 1.05 eV (18%) under one laboratory's measurement. A 4×4 k-mesh moved r²SCAN's formation energies of seven defects by up to 0.03 eV (about 1%) in a stack on Si that is 12 Å wide, and a Si vacancy's by 0.18 eV (about 5%) in one of 11 Å. The search for forms had one round unless the method says two, and it can miss a lower one, above all in a glass. After one round, a harder search put some charge over 0.1 eV lower in r²SCAN in 18 of 70 random defects, by 0.55 eV on average (19% of those formation energies) and up to 1.3. After two, a third round did so in 8 of 50 others, by 0.47 eV on average (23% of those formation energies) and up to 1.0. A state with fewer than two unpaired electrons had our DFT code's light search for lower electronic states, and its standard one lowered none of 180 such states. In 139 defects, VASP's r²SCAN levels on the same structures differed by 0.02 eV on average (0.8% of the first layer's HSE06 gap).", "notes": ["The clean stack has this site as it stands, so the formation energies are only those of charging or reshaping it.", "None of the other charges that were tried gave HSE06 a deep level in that range. This cell can't show a shallow level.", "The defect may have further levels in its own layer's wider gap, since a charge whose orbital lies in the bands of 4H-SiC can't be kept on it here."], "conventions": "Edges, levels and orbitals count from each functional's own valence edge of 4H-SiC, where that layer comes nearest to the defect. A formation energy has the Fermi level there. Atoms keep their numbers in the clean stack. The near atoms' places count from the defect's centre, with z across the layers. Each is at its periodic image nearest that, so a bond may cross the cell's edge. An IAO charge is an atom's charge in our DFT code's intrinsic atomic orbitals.", "the_site_in_the_clean_stack_in_HSE06": {"atoms": [{"atom": "O253", "bonds_angstrom": ["Si 1.661", "Si 1.689"], "bond_angles_degrees": [135.6], "iao_charge": -0.9}]}, "band_edges_eV": {"HSE06": {"4H-SiC": {"valence": 0.0, "conduction": 3.13}, "amorphous SiO₂": {"valence": -2.55, "conduction": 4.92}}, "HISS": {"4H-SiC": {"valence": 0.0, "conduction": 3.67}, "amorphous SiO₂": {"valence": -2.92, "conduction": 5.62}}, "TASK": {"4H-SiC": {"valence": 0.0, "conduction": 2.96}, "amorphous SiO₂": {"valence": -2.35, "conduction": 6.15}}, "r²SCAN": {"4H-SiC": {"valence": 0.0, "conduction": 2.6}, "amorphous SiO₂": {"valence": -2.11, "conduction": 4.25}}, "G₀W₀ from HSE06, in the bulk crystal, on HSE06's scale, with no like correction to the defect's levels": {"known_error": "G₀W₀'s edges aren't shown to be better than the hybrids'. It has no vertex terms or vibrations, its gap of Si is 1.41 eV, or 26% over the 1.12 measured at room temperature, and a start from r²SCAN made seven crystals' gaps 6 to 15% narrower.", "4H-SiC": {"valence": -0.68, "conduction": 3.01}}}, "lowest held charges as the Fermi level rises through the gap of 4H-SiC": {"HSE06": ["0"], "HISS": ["0"], "TASK": ["0"], "r²SCAN": ["0"]}, "charge_states": [{"charge": "0", "formation_energy_eV": {"HSE06": 0.0, "HISS": 0.0, "r²SCAN": 0.0}, "in_HSE06": {"net_spin_moment_mu_B": 0, "atoms": [{"atom": "O253", "bonds_angstrom": {"Si194": 1.66, "Si168": 1.688}, "bond_angles_degrees": [135.6], "iao_charge": -0.9, "iao_charge_in_the_clean_stack": -0.9}], "largest_move_of_a_host_atom_angstrom": {"within 5 Å": 0.01, "beyond": 0.02}, "included_correction_for_periodic_images_eV": 0.0, "near_atoms_angstrom": {"O253": [0.0, 0.0, 0.0], "Si194": [-1.04, -0.98, 0.84], "Si168": [0.34, 0.28, -1.63], "O261": [-1.96, -1.76, -0.22], "C152": [-1.34, -0.12, -2.38], "O248": [-2.04, -0.2, 1.84], "O265": [-0.35, -2.18, 1.66], "C154": [1.75, -0.85, -2.22], "O269": [1.13, 2.24, 1.81], "O223": [1.37, -2.79, -0.13], "C155": [0.81, 2.04, -2.23], "Si166": [-1.81, -1.84, -1.83], "O271": [-2.94, 1.2, -0.15], "O231": [-1.46, 2.24, 1.83], "Si191": [-2.63, 1.25, 1.43], "Si178": [-2.63, 1.13, -1.78], "Si167": [1.31, -2.61, -1.75]}}, "change of HSE06's formation energy in a cell of twice the area, eV": 0.0}], "charges_tried_and_not_held": {"HSE06": {"+1": "a hole lay in the stack's own filled states, wholly or in part"}, "r²SCAN": {"+1": "a hole lay in the stack's own filled states, wholly or in part"}}, "run_times": ["r²SCAN relaxation in our DFT code, 3 runs (280 atoms): 40 to 211 s each on 16 vCPUs (AMD EPYC, Intel Xeon, Intel Xeon 6975P-C).", "search of the defect's forms with the learned potential PET-MAD, 2 runs (280 atoms): 321 to 353 s each on 16 vCPUs (AMD EPYC, Intel Xeon).", "r²SCAN single point with a search for lower states in our DFT code, 2 runs (280 atoms): 90 to 166 s each on 16 vCPUs (AMD EPYC, AMD EPYC 9755).", "r²SCAN rough single points on the proposed forms in our DFT code, 2 runs (280 atoms): 87 to 111 s each on 16 vCPUs (AMD EPYC 9755, Intel Xeon 6975P-C).", "relaxations with a learned potential, and not DFT, 2 runs (280 atoms): 7 to 13 s each on one shared H100.", "HSE06 relaxation in our DFT code, 3 runs (280 atoms): 263 to 1,198 s each on 16 vCPUs (AMD EPYC, AMD EPYC 9755).", "HSE06 single point with a search for lower states in our DFT code (280 atoms): 31 s on one H200.", "HSE06 single point with a search for lower states in our DFT code (280 atoms): 905 s on 32 vCPUs (Intel Xeon).", "HISS single point with a search for lower states in our DFT code (280 atoms): 45 s on one H100.", "HISS single point with a search for lower states in our DFT code (280 atoms): 70 s on one H200.", "TASK single point with a search for lower states in our DFT code (280 atoms): 11 s on one H100.", "TASK single point with a search for lower states in our DFT code (280 atoms): 89 s on 16 vCPUs (AMD EPYC).", "HSE06 relaxation in our DFT code (560 atoms): 70 s on one H200.", "HSE06 relaxation in our DFT code (560 atoms): 22 s on one H100."]}